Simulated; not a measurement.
{"formula": "ScAsO4", "space_group": "I4_1/amd", "property": "phonon spectrum", "method": {"name": "harmonic phonons by finite displacements in r²SCAN", "program": "The DFT code for the forces and phonopy 4.13 for the interpolation, with our own scripts for the force constants and sums", "known_error": "In our tests of r²SCAN on insulators without moments, the highest optical frequency at Γ, without any longitudinal shift, was typically 1.3% from the measured one (91 crystals) and the entropy at 298 K 1.2% (62), with nine in ten within about 6 and 4%, but one soft polar mode was 30% too low."}, "notes": ["The force constants are from frozen waves at 4 distinct wavevectors, on a superlattice that is at least 11 Å across.", "The LO–TO splitting is from Born charges and ε∞ found by perturbation theory with r²SCAN.", "The optical frequencies at Γ are without the shift of the longitudinal modes.", "The sums over the modes are given whether or not the crystal survives to each temperature, and leave out anharmonicity and thermal expansion.", "An instability between the calculated wavevectors could be missed, as could a weak one to a uniform strain.", "The Debye temperature is that of a Debye spectrum with the same mean frequency, and can lie far from the usual one, which rests on the sound waves.", "The dispersion's lines are in the reciprocal axes of the conventional cell, and run from Γ up to the wave that doubles the primitive cell. A point with * is interpolated, which is least sure for the lowest branches, and can make a real mode imaginary. At ζ = 0 the longitudinal modes have their shift for that direction.", "Wavevectors q are in the reciprocal axes of the conventional cell.", "The remaining notes are on the crystal's structure and ground state.", "The gap in r²SCAN is typically 20 to 30% too narrow, by our tests."], "structure": {"origin_choice": 2, "cell": {"a": 6.725, "c": 6.119}, "sites": [["Sc", "4a", 0, 0.75, 0.125], ["As", "4b", 0, 0.25, 0.375], ["O", "16h", 0, 0.0631, 0.1918]], "relaxed_in": "r²SCAN", "starting_structure": "a calculated one from the Materials Project"}, "values": {"has_imaginary_modes": false, "highest_frequency_cm-1": 967, "optical_frequencies_at_gamma_cm-1": [96, 149, 149, 169, 169, 207, 221, 221, 258, 258, 274, 278, 307, 307, 311, 311, 324, 324, 356, 384, 439, 439, 466, 494, 523, 787, 787, 837, 837, 864, 891, 899, 912], "highest_longitudinal_frequency_at_gamma_cm-1": 951, "frequencies_at_zone_boundary_cm-1": {"q = (0, 0, 1)": [96, 96, 163, 163, 171, 171, 201, 201, 217, 217, 237, 237, 272, 272, 277, 277, 283, 283, 314, 314, 325, 325, 444, 444, 456, 456, 505, 505, 785, 785, 845, 845, 890, 890, 934, 934], "q = (1/2, 0, 1/2)": [117, 124, 133, 134, 144, 150, 185, 217, 222, 232, 238, 256, 270, 278, 279, 290, 297, 298, 308, 335, 360, 372, 399, 422, 425, 460, 515, 543, 790, 825, 836, 838, 875, 896, 900, 957], "q = (1/2, 1/2, 0)": [127, 127, 157, 157, 184, 184, 185, 185, 222, 222, 226, 226, 256, 256, 261, 261, 290, 290, 306, 306, 372, 372, 430, 430, 457, 457, 517, 517, 806, 806, 889, 889, 890, 890, 903, 903]}, "dispersion_cm-1": {"(ζ, 0, 0)": {"ζ = 0": [0, 0, 0, 96, 149, 149, 169, 169, 207, 221, 221, 258, 274, 278, 296, 307, 311, 311, 321, 324, 356, 384, 419, 439, 439, 466, 494, 523, 787, 837, 837, 864, 891, 899, 912, 919], "ζ = 1/2*": [67, 103, 141, 152, 169, 170, 190, 194, 211, 227, 239, 244, 246, 256, 275, 281, 284, 297, 307, 324, 333, 382, 425, 441, 450, 470, 501, 524, 787, 821, 841, 876, 891, 902, 903, 930], "ζ = 1": [96, 96, 163, 163, 171, 171, 201, 201, 217, 217, 237, 237, 272, 272, 277, 277, 283, 283, 314, 314, 325, 325, 444, 444, 456, 456, 505, 505, 785, 785, 845, 845, 890, 890, 934, 934]}, "(ζ, ζ, 0)": {"ζ = 0": [0, 0, 0, 96, 149, 149, 169, 169, 207, 221, 221, 258, 274, 278, 296, 307, 311, 311, 321, 324, 356, 384, 419, 439, 439, 466, 494, 523, 787, 837, 837, 864, 891, 899, 912, 919], "ζ = 1/4*": [75, 82, 114, 123, 156, 169, 188, 189, 192, 215, 229, 234, 280, 284, 285, 286, 291, 297, 303, 333, 341, 411, 413, 425, 439, 483, 491, 525, 792, 824, 855, 877, 894, 896, 906, 917], "ζ = 1/2": [127, 127, 157, 157, 184, 184, 185, 185, 222, 222, 226, 226, 256, 256, 261, 261, 290, 290, 306, 306, 372, 372, 430, 430, 457, 457, 517, 517, 806, 806, 889, 889, 890, 890, 903, 903]}, "(0, 0, ζ)": {"ζ = 0": [0, 0, 0, 96, 149, 149, 169, 169, 207, 221, 221, 258, 258, 274, 307, 307, 311, 311, 324, 324, 356, 384, 419, 439, 439, 494, 518, 523, 787, 787, 837, 837, 891, 899, 912, 951], "ζ = 1/2*": [104, 104, 133, 133, 138, 142, 142, 192, 214, 232, 238, 269, 273, 273, 285, 285, 325, 325, 332, 334, 356, 356, 392, 420, 420, 468, 515, 535, 789, 789, 836, 836, 879, 893, 900, 967], "ζ = 1": [96, 96, 163, 163, 171, 171, 201, 201, 217, 217, 237, 237, 272, 272, 277, 277, 283, 283, 314, 314, 325, 325, 444, 444, 456, 456, 505, 505, 785, 785, 845, 845, 890, 890, 934, 934]}}, "density_of_states": {"bin_width_cm-1": 50, "percent_of_modes": [0, 2, 9, 10, 12, 16, 10, 3, 8, 3, 5, 0, 0, 0, 0, 3, 6, 8, 4, 1]}, "mean_frequency_cm-1": 414, "mean_frequency_by_element_cm-1": {"Sc": 264, "As": 340, "O": 469}, "debye_temperature_of_the_mean_frequency_K": 793, "widest_gap_cm-1": 242, "branch_groups": [{"branches": 28, "range_cm-1": [0, 543], "kinetic_energy_percent": {"O": 61, "Sc": 21, "As": 18}}, {"branches": 8, "range_cm-1": [785, 967], "kinetic_energy_percent": {"O": 87, "As": 12}}], "zero_point_energy_meV_per_atom": 76.9, "vibrational_free_energy_meV_per_atom": {"50 K": 77, "100 K": 76, "200 K": 68, "298 K": 54, "600 K": -24, "1000 K": -181}, "vibrational_entropy_J_per_K_mol_atoms": {"50 K": 0.6, "100 K": 3.5, "200 K": 10.8, "298 K": 17.2, "600 K": 31.5, "1000 K": 43.4}, "isochoric_heat_capacity_J_per_K_mol_atoms": {"50 K": 1.8, "100 K": 7.0, "200 K": 14.1, "298 K": 17.9, "600 K": 22.5, "1000 K": 24.0}, "isochoric_specific_heat_at_298_K_J_per_g_K": 0.584, "mean_on_site_force_constant_N_per_m": {"Sc": 212, "As": 799, "O": 279}, "rms_displacement_along_one_axis_at_298_K_Å": {"Sc": 0.066, "As": 0.059, "O": 0.086}, "rms_displacement_along_one_axis_at_0_K_Å": {"Sc": 0.041, "As": 0.033, "O": 0.058}, "rms_displacement_by_axis_at_298_K_Å": {"Sc": {"c": 0.064, "perpendicular to c": 0.067}, "As": {"c": 0.05, "perpendicular to c": 0.062}, "O": {"c": 0.074, "perpendicular to c": 0.091}}}, "ground_state": {"method": "r²SCAN", "program": "dft", "energy_above_hull_meV_per_atom": 0, "magnetic_order": "none"}, "notes_on_the_results": {"notes": ["The zone's boundary is listed only where a wave doubles the cell. The softest mode there has 46% of its kinetic energy on As, 27% on O and 27% on Sc, and moves the atoms mostly perpendicular to c."]}, "run_times": {"this_property": ["r²SCAN single point, 28 runs: from 8 s (12 atoms, 4×4×4 k-mesh) to 31 s (24 atoms, 32 k-points) on 4 vCPUs (AMD EPYC), summing to 11 min.", "r²SCAN DFPT permittivity and Born charges with their ground state (12 atoms, 4×4×4 k-mesh, further k-points of its own for the field's response): 18 s on 4 vCPUs (AMD EPYC).", "phonopy, phonon spectrum and thermal properties from given force constants (12 atoms): 2 s on 4 vCPUs (AMD EPYC).", "phonopy, phonon density of states from given force constants (12 atoms): 2 s on 4 vCPUs (AMD EPYC).", "phonopy, phonon dispersion from given force constants (12 atoms): 2 s on 4 vCPUs (AMD EPYC).", "Together these used 45 vCPU-minutes."]}}